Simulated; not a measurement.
{"formula": "KNaThF6", "space_group": "P-3", "property": "surface energy and band edges", "of": {"face": "(1 0 -1 0)", "termination": "F, with half a plane of Na at 0.42 Å and F at 0.99 Å beneath it as cut"}, "method": {"name": "r²SCAN on a slab, with HSE06 for the band edges that are marked so", "program": "dft", "known_error": "In our tests on ten faces, ionisation energies were on average 0.4 eV off in HSE06 and 0.8 in r²SCAN, and up to 1.1 and 1.7 too low (MgO), and seven faces' affinities 0.3 and 0.4 eV off on average, and up to 0.9 and 1.2; the surface energy is untested."}, "notes": ["The band edges are the crystal's own, and leave out the face's states in the gap.", "The cut isn't flat, but goes round some atoms.", "The cut breaks 8.1 K–F (2.67 to 2.85 Å), 8.1 Na–F (2.26 to 2.47 Å) and 4.0 Th–F (2.43 Å) bonds per nm², for the two new faces together.", "The slab is bare and stoichiometric. A learned potential (PET-OMat) chose its cut and starting positions, from which r²SCAN relaxed it, with its middle held. A reconstruction may have been missed.", "The remaining notes are on the crystal's structure and ground state.", "The gap of a halide in r²SCAN is typically 25 to 35% too narrow, by our tests.", "With spin–orbit coupling a gap in r²SCAN is usually too narrow, so it needn't be nearer the real one than the gap without."], "caution": "Some of these results are doubtful; see the notes after them.", "values": {"surface_energy_J_per_m2": 0.51, "ionisation_energy_eV": 8.19, "electron_affinity_eV": 0.73, "ionisation_energy_hse06_eV": 9.27, "electron_affinity_hse06_eV": -0.04, "gap_at_face_eV": 7.25, "empty_surface_states_below_conduction_bottom_eV": 0.21, "tensile_surface_stress_averaged_over_directions_N_per_m": 0.0, "outer_atoms_move_out_from_slab_middle_A": {"F": -0.26}}, "structure": {"cell": {"a": 6.288, "c": 7.864}, "sites": [["K", "2d", "1/3", "2/3", 0.1096], ["Na", "2c", 0, 0, 0.2657], ["Th", "2d", "1/3", "2/3", 0.6234], ["F", "6g", 0.0774, 0.3875, 0.4011], ["F", "6g", 0.1052, 0.381, 0.8247]], "relaxed_in": "r²SCAN", "starting_structure": "a measured one from the Crystallography Open Database", "slab": {"atoms": 54, "thickness_A": 16.3, "surface_cell": {"a": 6.29, "b": 7.86, "gamma": 90.0}}}, "ground_state": {"method": "r²SCAN", "program": "dft", "energy_above_hull_meV_per_atom": 0, "magnetic_order": "none"}, "notes_on_the_results": {"notes": ["The lowest of the face's empty states lies only 0.94 eV under the vacuum level, and so may reach well outside the face.", "The gap is wider than any in our tests, so the band edges may be off by more than in those.", "The values leave out spin–orbit coupling, which takes the crystal's gap from 7.45 to 7.34 eV, and can move both band edges.", "Another cut of this face gives 0.45 J/m²."]}, "run_times": {"this_property": ["The learned potential PET-OMat, first guess at the structure, which DFT may not use (18 atoms): 6 s on 4 vCPUs (AMD EPYC).", "The learned potential PET-OMat, screening and relaxations of candidate slabs, 3 runs (at most 128 atoms): from 86 s (1 face) to 10 min (13 faces) on 16 vCPUs (AMD EPYC), summing to 13 min.", "r²SCAN relaxation in a fixed cell, 8 runs (cell with vacuum): from 15 s (36 atoms, 9 k-points, 5 steps) to 55 s (90 atoms, 6 k-points, 5 steps) on 16 vCPUs, summing to 3.8 min.", "r²SCAN single point, 7 runs: from 15 s (18 atoms, 4×4×4 k-mesh) to 39 s (36 atoms, 4 k-points, cell with vacuum) on 4 vCPUs (Intel Xeon), summing to 3.3 min.", "r²SCAN single point, 8 runs (cell with vacuum): from 12 s (54 atoms, 16 k-points) to 43 s (54 atoms, 12 k-points) on 16 vCPUs, summing to 3.3 min.", "r²SCAN single point with band energies, 4 runs (cell with vacuum): from 22 s (54 atoms, 16 k-points, bands at 8 k-points) to 84 s (90 atoms, 8 k-points, bands at 17 k-points) on 16 vCPUs (Intel Xeon), summing to 3.8 min.", "r²SCAN single point with band energies, 2 runs (18 atoms, bands at 1 k-point): 12 s (18 k-points) and 13 s (24 k-points) on 4 vCPUs (Intel Xeon).", "HSE06 single point with band energies (18 atoms, 18 k-points, bands at 1 k-point): 14 s on 16 vCPUs (Intel Xeon).", "HSE06 single point, 4 runs (4 k-points, cell with vacuum): from 13 s (36 atoms) to 69 s (54 atoms) on 16 vCPUs, summing to 2.7 min.", "Together these used 7.5 vCPU-hours.", "These runs were for 4 cuts of its faces together."]}}